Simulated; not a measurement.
{"formula": "K8HBr3Cl4", "space_group": "R-3m", "property": "Bader charges", "method": {"name": "r²SCAN+rVV10, with Bader's analysis of the density", "program": "our DFT code", "known_error": "In our tests on over 100 crystals, our DFT code's and VASP's mean charges of an element differed by 0.01 e in the median, and by about 0.3 e at most, in perchlorates, where our DFT code's match a calculation with all the electrons."}, "notes": ["A Bader charge is not an oxidation state: in a salt it's usually smaller, and in an alloy it also counts how the atoms share the space.", "Our own script averages the atoms' charges, and gives any maximum of the density on a bond between two like atoms of a non-metal or metalloid to those atoms.", "The remaining notes are on the crystal's structure and ground state.", "The gap in r²SCAN+rVV10 is typically 20 to 30% too narrow, by our tests."], "structure": {"cell": {"a": 8.938, "c": 21.878}, "sites": [["K", "6c", 0, 0, 0.2457], ["K", "18h", 0.1607, 0.8393, 0.0844], ["H", "3a", 0, 0, 0], ["Br", "9e", 0.5, 0, 0], ["Cl", "3b", 0, 0, 0.5], ["Cl", "9d", 0.5, 0, 0.5]], "relaxed_in": "r²SCAN+rVV10", "starting_structure": "a calculated one from the Alexandria database"}, "values": {"mean_charges_e": {"K": 0.84, "H": -0.8, "Br": -0.83, "Cl": -0.85}, "mean_basin_volumes_Å3": {"K": 22.1, "H": 29.1, "Br": 45.9, "Cl": 40.0}}, "ground_state": {"method": "r²SCAN+rVV10", "program": "our DFT code", "energy_above_hull_meV_per_atom": 18, "magnetic_order": "none"}, "run_times": {"this_property": ["Our DFT code, r²SCAN+rVV10 single point with Bader charges (16 atoms, 108 k-points): 5 s on 16 vCPUs (AMD EPYC)."]}}